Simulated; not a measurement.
{"formula": "Sr2In3Ga4Al", "space_group": "P-4m2", "property": "relaxed structure and formation energy", "method": {"name": "r²SCAN", "program": "dft", "known_error": "On alloys and other crystals with few anions or none in our tests, it missed measured formation enthalpies by 0.05 eV per atom and volumes by 1.5% on average. Its competing phases and elements may have used any of our builds. Put on one zero, their energies agreed within 0.13 meV per atom in nine of ten, but about one magnetic run in fifty ended in another state."}, "notes": ["A learned potential took the relaxation's first steps, and DFT finished it. No distortion of lower symmetry was looked for, except any that an order of spins or orbitals brings, so the crystal may be unstable against one.", "The hull is built from a list of measured and predicted phases of these elements, in the same method. Most of those were relaxed by a learned potential and then loosely by DFT, which in a few left the potential's cell as it was.", "The states at the Fermi level are averaged over about 0.1 eV.", "A label such as In1 counts that element's sites, in the structure's order.", "Our list of phases has no other structure of this formula, so none was compared."], "values": {"formation_energy_eV_per_atom": -0.392, "energy_above_hull_meV_per_atom": 49, "cohesive_energy_eV_per_atom": 2.97, "band_gap_eV": 0.0, "states_at_fermi_level_per_eV_per_atom": 0.22, "unenhanced_sommerfeld_coefficient_mJ_per_K2_per_mol_of_atoms": 0.51, "density_g_per_cm3": 5.69, "volume_Å3_per_atom": 24.09, "magnetic_order": "none", "dimensions_of_bonding": 3, "is_polar": false, "nearest_neighbours_Å": {"In–Ga": 2.66, "Ga–Al": 2.74, "Sr–In": 3.52}, "neighbours": {"Sr": "6 In (4 at 3.52 and 2 at 3.64 Å), 8 Ga (4 at 3.52 and 4 at 3.66 Å) and 2 Al at 3.64 Å", "In1": "4 Ga at 2.74 Å, 4 Al at 3.26 Å and 4 Sr at 3.64 Å [distorted cuboctahedron]", "In2": "5 Ga (1 at 2.66 and 4 at 2.76 Å) and 4 Sr at 3.52 Å", "Ga1 and Ga2": "4 In at 2.76 Å, 4 Ga at 3.26 Å and 4 Sr at 3.66 Å [distorted cuboctahedron]", "Ga3": "3 In (1 at 2.66 and 2 at 2.74 Å), 2 Al at 2.74 Å and 4 Sr at 3.52 Å", "Al": "4 Ga at 2.74 Å, 4 In at 3.26 Å and 4 Sr at 3.64 Å [distorted cuboctahedron]"}, "lowest_mixture_of_other_formulas": [{"formula": "SrGa4", "space_group": "I4/mmm", "share_of_atoms": 0.375, "formation_energy_eV_per_atom": -0.479, "structure_is_from": "the Materials Project"}, {"formula": "SrIn4", "space_group": "I4/mmm", "share_of_atoms": 0.375, "formation_energy_eV_per_atom": -0.407, "structure_is_from": "the Materials Project"}, {"formula": "SrGa2Al2", "space_group": "I4/mmm", "share_of_atoms": 0.25, "formation_energy_eV_per_atom": -0.433, "structure_is_from": "the Materials Project"}], "energy_above_that_mixture_meV_per_atom": 49}, "structure": {"cell": {"a": 4.61, "c": 11.332}, "sites": [["Sr", "2g", 0, 0.5, 0.2487], ["In", "1a", 0, 0, 0], ["In", "2g", 0, 0.5, 0.6346], ["Ga", "1c", 0.5, 0.5, 0.5], ["Ga", "1d", 0, 0, 0.5], ["Ga", "2g", 0, 0.5, 0.8694], ["Al", "1b", 0.5, 0.5, 0]], "relaxed_in": "r²SCAN", "before_relaxation": {"source": "a calculated one from the Alexandria database", "space_group": "P-4m2", "cell": {"a": 4.637, "c": 11.548}, "sites": [["Sr", "2g", 0, 0.5, 0.2478], ["In", "1a", 0, 0, 0], ["In", "2g", 0, 0.5, 0.6356], ["Ga", "1c", 0.5, 0.5, 0.5], ["Ga", "1d", 0, 0, 0.5], ["Ga", "2g", 0, 0.5, 0.87], ["Al", "1b", 0.5, 0.5, 0]]}}, "notes_on_the_results": {"notes": ["The formation energy is relative to fcc Sr (ferromagnetic in r²SCAN, unlike the real metal; the moments lower that metal by about 8 meV per Sr atom), tetragonal In, α-Ga and fcc Al.", "No moments survive from a start with parallel spins.", "Its electrons could fill whole bands, but these overlap the next by at least 0.80 eV."]}, "run_times": {"relaxation_and_ground_state": ["The learned potential PET-MAD, first guess at the structure, which DFT may not use (10 atoms): 11 s on 4 vCPUs (AMD EPYC).", "r²SCAN single point, 4 runs (10 atoms): from 10 s (128 k-points, light settings) to 23 s (384 k-points) on 4 vCPUs (AMD EPYC), summing to 66 s.", "r²SCAN relaxation (10 atoms, 192 k-points, 5 steps): 12 s on 16 vCPUs (AMD EPYC).", "r²SCAN single point with band energies (10 atoms, 196 k-points, bands at 101 k-points): 15 s on 16 vCPUs (AMD EPYC).", "Together these used 12 vCPU-minutes."]}}